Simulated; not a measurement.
{"film": "amorphous InGaZnO₄", "defect": "one H in an oxygen vacancy", "method": "Plane-wave PAW DFT in VASP 6.6.1, with the potentials In_d, Ga_d_GW, Zn, O and H, at 450 eV, in a periodic amorphous cell of about 72 metal atoms, made self-consistent at the one k-point (¼, ¼, ¼). Each run begins with a rough one in PBEsol, which in a charged cell gives a BRMIX warning, as it starts from neutral atoms. Every run is a single point at a structure that r²SCAN relaxed in our DFT code, in a cell that a learned potential had quenched. A defect's structure is a minimum from a search about one site. It needn't be the lowest there, nor its charge the stable one. The cell has one defect for about 100 O, and a uniform background cancels any charge. Its O are matched to the perfect film's by the least movement, which also names any vacant site, and a distance from the defect is from the nearest of that site and its H. r²SCAN and LAK are meta-GGAs, and HSE06 is a screened hybrid. A hyperfine coupling, as ESR or ENDOR sees it, is between the cell's one unpaired electron and a nucleus, with the atoms at rest, scalar relativity and no spin–orbit coupling. It has an isotropic (Fermi contact) part and a dipolar one, and its principal values include both. The core's polarisation is included for O, and left out for the metals. The nuclear g-factors are 5.586 for ¹H, −0.758 for ¹⁷O, 1.231 for ¹¹⁵In, 1.344 for ⁶⁹Ga and 0.350 for ⁶⁷Zn, from PySCF's table. An atom's spin is that within its own sphere, so the atoms' spins add up to less than one, and H's small sphere holds only about 37% of a neutral H atom's. The spread is the share of the atoms over which the spin lies, by the participation ratio of their spins' sizes. The pattern's standard deviation is that in field of all the ESR lines together, resolved splittings included, from the couplings of all the cell's In, Ga and H, taken as those isotopes, over all directions, at a g of 2 and in a much greater field. It isn't one line's width, and where one nucleus gives most of it, ESR may see separate lines. In, Ga and Zn count as bonded to O within 2.65, 2.35 and 2.5 Å, and to H within 2.45, 2.2 and 2.25, and H to O within 1.3.", "film's_making": "The film is modelled by 8 cubic, periodic and stoichiometric cells of 168 atoms, with no surface and no hydrogen of their own. A learned potential cooled each from a melt, at 10 K/ps from 1,900 to 700 K, at no pressure. r²SCAN relaxed the cells to zero pressure, though a cube keeps a shear stress of about 1 GPa, and aged them: it put a vacancy (neutral, and +2) or a proton at each O, or a hydride beside each metal atom, relaxed, undid that and relaxed again, and kept any form that was over 0.04 eV lower with no O–O or metal–metal bond. A wider search can still find lower ones. A sputtered or ALD film isn't made so, and its structure may differ.", "known_errors": "Such a form is almost never the stable one, and many sites have none. Of about 2,100, 99% lay over the mean of the two neighbouring charges in HSE06, and a neutral H atom by 1.7 to 3.2 eV. In eight small radicals in r²SCAN, each element's largest principal values were on average within 3% of those of PySCF with all electrons. In another, whose spin lies in a p orbital of O, r²SCAN's isotropic part there was 50% too large, and HSE06's 4%. At a Zn with spin in its d shell, the core's term that is left out can exceed the isotropic coupling. In six defects' cells in r²SCAN, four k-points moved the largest isotropic coupling by at most 3%, though in three the gap closed, so a larger cell, which wasn't tried, might not hold the electron so. LAK's and HSE06's values are at r²SCAN's structure, and would differ at their own. No second code has repeated a film.", "lab_check": "Against the largest principal values at ten nuclei, of interstitial Zn in ZnSe, H in CaF₂, muonium in MgO and the radicals ZnH, GaO and InO, HSE06's median miss was 5%, with eight within 30%, which passes our bars of 15% and three quarters. r²SCAN's was 5%, and LAK's 6%. But the only Ga and In among them, in GaO and InO, were 46 and 68% too small in HSE06, 30 and 44% in r²SCAN, and 10 and 12% in LAK. We found no measured coupling of a vacancy, or in a film.", "series": "Hyperfine couplings: single H atoms in oxygen vacancies in amorphous InGaZnO₄", "cell": {"name": "cell 3, site 145", "atoms_with_no_defect": "In24 Ga24 Zn24 O96", "side_Å": 12.92, "film's_density_g/cm³": 5.84}, "charge": "0", "hydrogen_is": "H on metal", "metals_about_the_vacant_site_in_the_perfect_film": "Ga2Zn", "atoms_within_4_Å_of_the_defect_or_described_below,_by_their_numbers_in_this_cell,_xyz_in_Å": "the vacant site: 0.11 0.45 0.26; H 167: 0.00 0.00 0.00; Ga 44: -0.64 -1.32 0.53; Zn 68: -0.84 2.80 0.42; O 83: 0.91 0.28 2.88; O 134: -1.58 1.77 1.97; O 78: -2.63 -0.99 -0.17; O 158: 0.91 -2.29 1.38; Ga 35: -0.95 0.35 2.96; O 108: -1.58 -1.23 2.22; O 104: -0.70 -2.86 -0.59; Ga 32: 2.01 1.61 2.28; O 132: -1.32 -1.05 -2.62; Zn 64: 0.46 -2.15 -2.26; O 163: -2.15 2.32 -1.06; O 122: 0.82 3.53 -0.33; O 106: 2.22 -2.09 -1.30; In 11: -2.84 0.42 -1.73; O 90: 2.82 0.66 -1.89; O 144: 3.40 0.99 1.18; Ga 29: 2.31 -2.89 0.32; O 80: 0.78 2.28 -3.18; Ga 45: 1.83 0.84 -3.44; In 5: -2.56 -2.56 -1.69; Zn 58: 2.50 3.89 0.74; Zn 69: 4.18 -0.74 1.84; Zn 63: 1.82 -0.98 4.10; O 125: 3.10 1.99 3.79", "about_this_form": ["A wider search in r²SCAN has since found a lower form at this site and charge.", "The perfect film here is a lower form of the cell, to which the search for this defect led."], "electrons": "one more than O²⁻, OH⁻, H⁻ and H₂ need", "spin's_spread": {"r²SCAN": 0.035, "LAK": 0.035, "HSE06": 0.031}, "atom_with_the_most_spin_in_its_sphere": {"r²SCAN": "Ga 32", "LAK": "Ga 32", "HSE06": "Ga 32"}, "nuclei,_which_are_any_H_and_the_atoms_with_the_most_spin_or_contact_density": [{"nucleus": "¹H of atom 167", "neighbours_(and_how_many_O_each_metal_has)": "Ga at 1.56 Å (4 O); nearest O at 2.82 and 2.83 Å", "spin_in_s,_p_and_d": {"r²SCAN": "0.001 0.000 0.000", "LAK": "0.001 0.000 0.000", "HSE06": "0.001 0.000 0.000"}, "isotropic_coupling_MHz": {"r²SCAN": 4.2, "LAK": 3.8, "HSE06": 3.0}, "principal_values_MHz": {"r²SCAN": [2.8, 3.1, 6.6], "LAK": [2.4, 2.7, 6.3], "HSE06": [1.5, 1.8, 5.7]}}, {"nucleus": "⁶⁹Ga of atom 32", "neighbours": "O at 1.82, 1.88 and 1.90 Å; nearest metal Zn at 2.80 Å", "from_the_defect_Å": 3.0, "in_the_perfect_film": "O at 1.85, 1.85, 1.85 and 1.88 Å; nearest metal Zn at 2.87 Å", "moved_from_there_Å": 1.21, "spin_in_s,_p_and_d": {"r²SCAN": "0.110 0.117 0.004", "LAK": "0.116 0.118 0.003", "HSE06": "0.116 0.122 0.007"}, "isotropic_coupling_MHz": {"r²SCAN": 2130, "LAK": 2261, "HSE06": 2205}, "principal_values_MHz": {"r²SCAN": [2054, 2056, 2279], "LAK": [2180, 2183, 2421], "HSE06": [2125, 2128, 2363]}}, {"nucleus": "¹⁷O of atom 125", "neighbours_(and_how_many_O_each_metal_has)": "Ga at 1.83 Å (4 O), Ga at 1.90 Å (3 O), In at 2.27 Å (6 O)", "from_the_defect_Å": 4.88, "in_the_perfect_film": "Ga at 1.82 Å (4 O), Zn at 2.05 Å (4 O), In at 2.20 Å (6 O)", "moved_from_there_Å": 0.56, "spin_in_s,_p_and_d": {"r²SCAN": "0.003 0.058 0.000", "LAK": "0.003 0.060 0.000", "HSE06": "0.003 0.058 0.000"}, "isotropic_coupling_MHz": {"r²SCAN": -26.7, "LAK": -29.6, "HSE06": -25.9}, "principal_values_MHz": {"r²SCAN": [-14.7, -14.9, -50.6], "LAK": [-18.1, -18.4, -52.5], "HSE06": [-13.6, -14.0, -49.9]}}, {"nucleus": "¹⁷O of atom 122", "neighbours_(and_how_many_O_each_metal_has)": "Zn at 1.97 Å (4 O), Zn at 1.98 Å (5 O), Zn at 1.98 Å (4 O), Zn at 2.02 Å (4 O)", "from_the_defect_Å": 3.22, "in_the_perfect_film": "Ga at 1.88 Å (4 O), Zn at 1.98 Å (4 O), In at 2.19 Å (5 O), Zn at 2.24 Å (5 O)", "moved_from_there_Å": 1.85, "spin_in_s,_p_and_d": {"r²SCAN": "0.006 0.055 0.000", "LAK": "0.006 0.057 0.000", "HSE06": "0.006 0.050 0.000"}, "isotropic_coupling_MHz": {"r²SCAN": -54.6, "LAK": -56.6, "HSE06": -53.8}, "principal_values_MHz": {"r²SCAN": [-43.8, -44.1, -75.9], "LAK": [-46.2, -46.9, -76.8], "HSE06": [-43.5, -43.7, -74.0]}}, {"nucleus": "⁶⁷Zn of atom 58", "neighbours": "O at 1.91, 1.97, 2.02 and 2.15 Å; nearest metal Ga at 2.80 Å", "from_the_defect_Å": 4.22, "in_the_perfect_film": "O at 1.87, 1.90, 1.98 and 2.08 Å; nearest metal In at 3.01 Å", "moved_from_there_Å": 0.2, "spin_in_s,_p_and_d": {"r²SCAN": "0.004 0.014 0.024", "LAK": "0.003 0.014 0.023", "HSE06": "0.006 0.016 0.019"}, "isotropic_coupling_MHz": {"r²SCAN": 17.4, "LAK": 11.4, "HSE06": 24.2}, "principal_values_MHz": {"r²SCAN": [9.5, 16.8, 25.8], "LAK": [3.4, 10.3, 20.5], "HSE06": [16.8, 22.8, 32.8]}}, {"nucleus": "⁶⁷Zn of atom 69", "neighbours": "O at 1.93, 1.97, 2.01 and 2.10 Å; nearest metal Zn at 3.05 Å", "from_the_defect_Å": 4.52, "in_the_perfect_film": "O at 1.91, 1.97, 2.00 and 2.14 Å; nearest metal In at 3.00 Å", "moved_from_there_Å": 0.1, "spin_in_s,_p_and_d": {"r²SCAN": "0.003 0.003 0.002", "LAK": "0.003 0.003 0.002", "HSE06": "0.003 0.003 0.001"}, "isotropic_coupling_MHz": {"r²SCAN": 12.8, "LAK": 11.8, "HSE06": 11.4}, "principal_values_MHz": {"r²SCAN": [11.8, 12.5, 14.2], "LAK": [10.8, 11.5, 13.1], "HSE06": [10.5, 11.0, 12.6]}}, {"nucleus": "⁶⁷Zn of atom 63", "neighbours": "O at 1.91, 1.93, 1.97 and 2.09 Å; nearest metal Ga at 3.06 Å", "from_the_defect_Å": 4.44, "in_the_perfect_film": "O at 1.94, 1.95, 1.95 and 2.05 Å; nearest metal Zn at 2.90 Å", "moved_from_there_Å": 1.01, "spin_in_s,_p_and_d": {"r²SCAN": "0.003 0.002 0.001", "LAK": "0.002 0.002 0.001", "HSE06": "0.002 0.002 0.001"}, "isotropic_coupling_MHz": {"r²SCAN": 11.7, "LAK": 10.7, "HSE06": 10.0}, "principal_values_MHz": {"r²SCAN": [11.1, 11.2, 12.9], "LAK": [10.0, 10.1, 11.9], "HSE06": [9.4, 9.5, 11.0]}}], "ESR_pattern's_standard_deviation_mT": {"whole": {"r²SCAN": 85.4, "LAK": 90.5, "HSE06": 88.3}, "without_the_nucleus_that_adds_most": {"r²SCAN": 6.1, "LAK": 4.1, "HSE06": 4.9}}, "run_times": ["r²SCAN single point with spin, and hyperfine couplings, in VASP (168 atoms): 2,254 s on 16 vCPUs (AMD EPYC).", "LAK single point with spin, and hyperfine couplings, in VASP (168 atoms): 1,534 s on 16 vCPUs (Intel Xeon).", "HSE06 single point with spin, and hyperfine couplings, in VASP (168 atoms): 3,884 s on 32 vCPUs (Intel Xeon)."]}